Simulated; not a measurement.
{"formula": "VCrRh2", "space_group": "P4/mmm", "property": "magnetocrystalline anisotropy and orbital moments", "method": {"name": "r²SCAN with spin–orbit coupling, in the projected form, by second variation, summed by tetrahedra", "program": "dft", "known_error": "On 20 ferromagnetic metals in our tests, given their measured structures and orders, it had the measured easy direction for 16 and the anisotropy constant within a factor of two for 10, but another order can reverse its sign. r²SCAN has no unique form for spins that can tilt. On 60 random magnets with small cells, in the DFT code but with smearing, older PAW data and coarser k-meshes, the spin–orbit part in its multicollinear form, which we trust less, differed from the projected form's by a median of 21%, and had the other sign for 6. In the projected form, second variation came within 10% of self-consistent runs for 56 of the 58 of those that had both."}, "notes": ["The anisotropy is for 0 K, and includes the dipolar energy. We haven't tested the orbital moments against measurements.", "The remaining notes are on the crystal's structure and ground state.", "r²SCAN puts the magnetic metals Cr, Fe and Co too low in energy beside many of their compounds, so one that has been made can seem unstable, most of all where that element is among its competing phases.", "r²SCAN can give a metal moments that are too large, or that the real one lacks, and can choose the wrong order."], "caution": "Some of these results are doubtful; see the notes after them.", "structure": {"cell": {"a": 3.875, "c": 3.584}, "sites": [["V", "1a", 0, 0, 0], ["Cr", "1c", 0.5, 0.5, 0], ["Rh", "2e", 0, 0.5, 0.5]], "relaxed_in": "r²SCAN", "starting_structure": "a calculated one from the Alexandria database"}, "values": {"anisotropy_constant_MJ_per_m3": 0.0019, "anisotropy_energy_meV_per_magnetic_atom": 0.0006, "easy_axis": "c", "direction_is_clear_of_the_k_point_error": false, "spin_magnetisation_T": 0.12, "orbital_moments_μB": {"spins along c": {"V": -0.003, "Cr": -0.003, "Rh": 0.003}, "spins along a": {"V": -0.01, "Cr": 0.003, "Rh": 0.005}}}, "ground_state": {"method": "r²SCAN", "program": "dft", "energy_above_hull_meV_per_atom": 47, "magnetic_order": "antiferromagnetic"}, "notes_on_the_results": {"notes": ["In the calculated order, spins are opposed in all of the Cr–Cr pairs at 3.58 Å and in all at 3.88 Å. The real crystal's pattern can be another.", "Spin–orbit coupling is added to the collinear state by second variation. In r²SCAN the spin moments within atomic spheres are V 0.57, Cr ±2.79, Rh −0.03 μB. Some of those are much larger than the ground state's, so what follows is for another magnetic state than the ground state's values are. The magnetic atoms are taken to be those of Cr.", "The easy axis comes out as c. Spins at right angles to it, along a, cost 0.0006 meV per magnetic atom more, so K = 0.0019 MJ/m³, to within about 0.0196 from the k-points and how they are summed. K is too near its error, so which direction is easier isn't settled.", "In meV per magnetic atom, the energy along a less that along c is made of +0.0073 from spin–orbit coupling in second variation with smearing, +0.0002 from removing the smearing and −0.0068 from the dipolar fields between the atoms (without a sample's shape). Half the change in each element's spin–orbit energy is V −0.0189, Cr −0.0561, Rh +0.0801. That splits what two elements cause together equally between them, and would add up to the first part if second order were exact.", "Orbital moments are means over a site's atoms, projected on orthogonalised (Löwdin) atomic orbitals, in second variation, and positive where parallel to the atom's spin.", "The anisotropy field 2|K|/M would be 0.040 T and the hardness 0.42, but no field, magnetic hardness or energy product is given as a value, since K's sign isn't settled.", "The elements' parts nearly cancel, so second variation may be far off a self-consistent result.", "The dipolar part is summed over the spin density of the run without spin–orbit coupling. It leaves out each atom's field on itself, taking an atom to be all the points that lie nearest to it. With touching spheres as the atoms, it would be −0.0073 meV per magnetic atom, in place of −0.0068.", "In its projected form, r²SCAN sees the spin density only along the direction that is being tested, so a tilt of the spins away from that direction has no exchange field.", "The moments in this calculation differ from the ground state's by up to 0.56 μB, so it may be in another electronic state, with another anisotropy.", "The finest k-mesh has 2,744 points. The directions' energies are summed on it by tetrahedra, which have no smearing but converge more slowly with the k-mesh. The density, the spin and orbital moments and the elements' shares have a Gaussian smearing of 0.1 eV. The PAW data and the cutoff, of 528 eV, are the defaults of the DFT code."]}, "run_times": {"this_property": ["r²SCAN single point (8 atoms, 7×7×7 k-mesh, spin-polarised): 40 s on 4 vCPUs (Intel Xeon).", "NumPy and SciPy, dipolar sum over the spin density: 4 s on 4 vCPUs (Intel Xeon).", "r²SCAN single point with force-theorem magnetic anisotropy, continued from the converged state (8 atoms, 7×7×7 k-mesh, 14×14×14 k-mesh for the non-self-consistent bands, spin-polarised): 3.0 min on 4 vCPUs (Intel Xeon).", "Together these used 15 vCPU-minutes."]}}